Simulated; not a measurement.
{"formula": "SrAg2SnSe2S2", "space_group": "C2", "property": "effective masses", "method": {"name": "r²SCAN+rVV10 without spin–orbit coupling or phonons, as the bare bands' conductivity masses, averaged over each edge's carriers at 300 K", "program": "The DFT code and BoltzTraP2 26.3.1"}, "notes": ["A carrier's mass is the harmonic mean over directions.", "The distance to the next band is the least at one k-point, among the states within 0.1 eV of the edge.", "Coordinates of k are in the reciprocal axes of the conventional cell.", "The remaining notes are on the crystal's structure and ground state.", "r²SCAN+rVV10 puts Cu's and Ag's filled d levels too high, so such a compound's gap is typically 0.6 to 1.1 eV too narrow, and can close."], "caution": "Some of these results are doubtful; see the notes after them.", "structure": {"cell": {"a": 10.641, "b": 7.027, "c": 7.218, "beta": 132.26}, "sites": [["Ag", "4c", 0.1878, 0, 0.6705], ["Sr", "2a", 0, -0.0101, 0], ["Sn", "2b", 0, 0.5036, 0.5], ["Se", "4c", 0.1782, 0.2902, 0.8809], ["S", "4c", 0.1791, 0.6978, 0.485]], "relaxed_in": "r²SCAN+rVV10", "starting_structure": "a calculated one from the Open Quantum Materials Database"}, "values": {"electron_mass_mₑ": 0.28, "electron_masses_by_direction_mₑ": {"along b": 0.2, "along c": 0.31, "normal to the bc plane": 0.45}, "electron_density_of_states_mass_mₑ": 0.29, "effective_density_of_conduction_states_at_300_K_per_cm3": 3.9e+18, "conduction_bottom_at": "Γ", "distance_to_the_next_conduction_band_eV": 1.38, "hole_mass_mₑ": 0.4, "hole_masses_by_direction_mₑ": {"at 6° from c": 0.29, "along b": 0.32, "at 6° from the normal to the bc plane": 0.96}, "hole_density_of_states_mass_mₑ": 0.44, "effective_density_of_valence_states_at_300_K_per_cm3": 7.2e+18, "valence_top_at": "zone-boundary point k = (1, 0, 0)", "distance_to_the_next_valence_band_eV": 1.88}, "ground_state": {"method": "r²SCAN+rVV10", "program": "dft", "energy_above_hull_meV_per_atom": 25, "magnetic_order": "none"}, "notes_on_the_results": {"notes": ["The gap of these bands, 0.33 eV, is well under HSE06's with spin–orbit coupling, 0.83, so a light band's mass is probably too light."], "on_the_method": {"known_error": "These bands' gap is far from HSE06's, which our tests don't cover, and a light band's mass can then be off by a factor of two or more."}}, "run_times": {"this_property": ["r²SCAN+rVV10 single point with band energies, 6 runs (8 atoms, 108 k-points): from 11 s (bands at 110 k-points) to 19 s (bands at 320 k-points) on 16 vCPUs (AMD EPYC), summing to 92 s.", "BoltzTraP2, band interpolation and Boltzmann transport (8 atoms, 2 bands, 581 irreducible k-points): 27 s on 4 vCPUs (Intel Xeon).", "Together these used 26 vCPU-minutes."]}}